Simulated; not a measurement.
{"film": "amorphous In–Ga oxide (In:Ga = 3:1)", "defect": "one added H", "method": "Plane-wave PAW DFT in VASP 6.6.1, with the potentials In_d, Ga_d_GW, Zn, O and H, at 450 eV, in a periodic amorphous cell of about 72 metal atoms, made self-consistent at the one k-point (¼, ¼, ¼). Each run begins with a rough one in PBEsol, which in a charged cell gives a BRMIX warning, as it starts from neutral atoms. Every run is a single point at a structure that r²SCAN relaxed in our DFT code, in a cell that a learned potential had quenched. A defect's structure is a minimum from a search about one site. It needn't be the lowest there, nor its charge the stable one. The cell has one defect for about 100 O, and a uniform background cancels any charge. Its O are matched to the perfect film's by the least movement, which also names any vacant site, and a distance from the defect is from the nearest of that site and its H. r²SCAN and LAK are meta-GGAs, and HSE06 is a screened hybrid. A quadrupole coupling, as NMR sees it, is C_Q = eQV_zz/h, where V_zz is the largest principal value in size of the electric field gradient at the nucleus, with the atoms at rest and no spin. η is that tensor's asymmetry, from 0 to 1, and near 1 the sign of C_Q means little. Q is 2.85783 for ²H, −25.58 for ¹⁷O, 772 for ¹¹⁵In, 107 for ⁷¹Ga and 122 for ⁶⁷Zn, in mb (Pyykkö, Mol. Phys. 116, 1328, 2018), the last good to 8%. The cores are frozen, so their polarisation is left out. The atoms described are any H, any hydroxyl's O, the nearest metal to any H on metal and, where electrons are trapped, the nearby metal or pair of metals whose spheres gain most s electrons in r²SCAN. Beside an H, those must also match the metals that hold the electrons in our DFT code. If that leaves no O or no metal, the most changed one is added, which is that within 4 Å whose 1s level the defect moves most, up or down. In, Ga and Zn count as bonded to O within 2.65, 2.35 and 2.5 Å, and to H within 2.45, 2.2 and 2.25, and H to O within 1.3.", "film's_making": "The film is modelled by 8 cubic, periodic and stoichiometric cells of 180 atoms, with no surface and no hydrogen of their own. A learned potential cooled each from a melt, at 10 K/ps from 1,900 to 700 K, at no pressure. r²SCAN relaxed the cells to zero pressure, though a cube keeps a shear stress of about 1 GPa, and aged them: it put a vacancy (neutral, and +2) or a proton at each O, or a hydride beside each metal atom, relaxed, undid that and relaxed again, and kept any form that was over 0.04 eV lower with no O–O or metal–metal bond. A wider search can still find lower ones. A sputtered or ALD film isn't made so, and its structure may differ.", "known_errors": "Against PySCF's r²SCAN with all electrons in 11 small molecules, the gradients at In, Ga and Zn were on average 10 to 12% too small with the usual potentials, and 2 to 4% with semicore ones, which free the next s and p shells. With either they were about 4% too small at O, and 3% too large at H. In four cells of amorphous InGaZnO₄, semicore potentials raised In's by 10%, Ga's by 9% and Zn's by 4%. No value here is corrected for that. In five defects' cells with the usual potentials, a cutoff of 600 eV or four k-points moved an element's in r²SCAN by under 1% on average. No larger cell was tried, and no second code has repeated a film.", "lab_check": "Against seven measured couplings of Zn, Ga and O in crystalline oxides and hydroxides, r²SCAN's median miss was 20%, which misses our bar of 15%, LAK's 20% and HSE06's 18%. r²SCAN's were 20 to 26% too small at three Ga, 43% at the one Zn, and up to 17% too large at three O. With semicore potentials, which we tried afterwards, its median miss was 18%. We found none at In or H, or in a film.", "series": "Quadrupole couplings: added H atoms in amorphous In–Ga oxide (In:Ga = 3:1)", "cell": {"name": "cell 1, site 98", "atoms_with_no_defect": "In54 Ga18 O108", "side_Å": 13.27, "film's_density_g/cm³": 6.51}, "charge": "+1", "hydrogen_is": "a hydroxyl", "atoms_within_4_Å_of_the_defect_or_described_below,_by_their_numbers_in_this_cell,_xyz_in_Å": "H 180: 0.00 0.00 0.00; O 171: 0.60 -0.54 0.54; O 112: -1.46 0.01 -1.76; In 28: 1.64 -2.02 -0.74; O 98: 0.55 2.11 1.72; In 24: -0.86 -1.93 1.86; O 123: -2.54 -0.90 0.83; In 21: 1.86 0.50 2.09; O 170: -0.56 2.65 -1.01; Ga 57: -0.68 1.50 -2.45; In 29: 1.37 2.87 -0.14; O 157: 0.62 -1.75 -2.63; O 80: 0.38 -3.22 0.60; O 159: 1.13 1.51 -2.85; O 179: 0.62 -0.68 3.35; O 114: 2.99 1.70 0.58; O 93: 3.01 -0.69 -1.70; In 9: -3.43 -0.02 -0.91; In 17: -1.46 -1.86 -2.84; O 158: -3.36 1.74 0.39; In 27: -3.08 0.71 2.30", "about_this_form": ["A wider search in r²SCAN has since found a lower form at this site and charge.", "The film doesn't go back once this defect is undone, so its changes include a lasting rearrangement."], "nuclei": [{"nucleus": "²H of atom 180", "is": "a hydroxyl's H", "neighbours_(and_how_many_O_each_metal_has)": "nearest O at 0.973 and 2.29 Å; its O has In at 2.21 Å (6 O), In at 2.25 Å (6 O), In at 2.41 Å (7 O)", "C_Q_MHz": {"r²SCAN": 0.278, "LAK": 0.279, "HSE06": 0.279}, "η": {"r²SCAN": 0.02, "LAK": 0.02, "HSE06": 0.02}}, {"nucleus": "¹⁷O of atom 171", "is": "a hydroxyl's O", "neighbours_(and_how_many_O_each_metal_has)": "In at 2.21 Å (6 O), In at 2.25 Å (6 O), In at 2.41 Å (7 O); H at 0.973 Å", "from_the_defect_Å": 0.97, "in_the_perfect_film": "In at 2.05 Å (5 O), In at 2.11 Å (6 O), In at 2.15 Å (6 O)", "moved_from_there_Å": 1.78, "in_the_perfect_film_in_r²SCAN": {"C_Q_MHz": 3.26, "η": 0.07}, "C_Q_MHz": {"r²SCAN": -6.15, "LAK": -6.43, "HSE06": -6.12}, "η": {"r²SCAN": 0.16, "LAK": 0.15, "HSE06": 0.16}}, {"nucleus": "¹¹⁵In of atom 24", "is": "the most changed metal within 4 Å", "neighbours": "O at 2.17, 2.19, 2.22, 2.23, 2.23, 2.41 and 2.44 Å; nearest metal In at 3.26 Å", "from_the_defect_Å": 2.81, "in_the_perfect_film": "O at 2.09, 2.16, 2.18, 2.19, 2.24 and 2.28 Å; nearest metal In at 3.20 Å", "moved_from_there_Å": 0.14, "in_the_perfect_film_in_r²SCAN": {"C_Q_MHz": -133, "η": 0.94}, "C_Q_MHz": {"r²SCAN": -112, "LAK": -112, "HSE06": -119}, "η": {"r²SCAN": 0.89, "LAK": 0.91, "HSE06": 0.87}}], "other_atoms_within_4_Å": {"columns": "the atom (and its neighbours), its distance from the defect in Å, C_Q in MHz in the perfect film in r²SCAN, the same here in r²SCAN, LAK and HSE06, and η here in r²SCAN", "rows": ["O 112 (In2Ga) 2.29 5.08 4.16 3.86 4.35 0.90", "In 28 (6 O) 2.71 122 175 174 183 0.68", "O 98 (In2Ga) 2.78 5.01 4.64 4.26 4.90 0.57", "O 123 (In4) 2.82 2.20 2.11 2.03 2.19 0.65", "In 21 (6 O, was 5 O) 2.84 -60 192 192 202 0.55", "O 170 (In2Ga) 2.89 6.09 5.88 5.45 6.15 0.32", "Ga 57 (4 O) 2.95 19.0 17.8 17.7 18.3 0.44", "In 29 (5 O) 3.19 227 152 151 160 0.22", "O 157 (In4) 3.22 2.26 2.07 1.95 2.17 0.53", "O 80 (In4, was In3) 3.30 5.33 2.64 2.49 2.80 0.88", "O 159 (InGa2) 3.42 4.52 4.68 4.35 4.89 0.38", "O 179 (In4) 3.48 1.62 2.58 2.48 2.67 0.44", "O 114 (In4) 3.49 1.41 -2.62 -2.38 -2.76 0.21", "O 93 (In3, was In4) 3.52 2.59 4.27 3.81 4.57 0.58", "In 9 (6 O) 3.55 -120 -141 -140 -146 0.32", "In 17 (6 O) 3.69 155 147 145 154 0.77", "O 158 (In4) 3.80 1.82 2.27 2.14 2.35 0.27", "In 27 (6 O) 3.91 -187 -230 -228 -242 0.78"]}, "run_times": ["r²SCAN ground state, with core levels and field gradients, in VASP, 2 runs (180 to 181 atoms): 640 to 809 s each on 16 vCPUs (AMD EPYC, Intel Xeon).", "LAK ground state, with core levels and field gradients, in VASP (181 atoms): 838 s on 16 vCPUs (Intel Xeon).", "HSE06 ground state, with core levels and field gradients, in VASP (181 atoms): 3,020 s on 16 vCPUs (Intel Xeon)."]}